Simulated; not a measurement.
{"title": "Selective deposition: binding and first reactions of Mo(C₆H₆)₂ [bis(benzene)molybdenum] on amorphous Al₂O₃ with 7.2 OH per nm²", "notation": "A star marks what is bound to the surface. ·H marks a molecule or ligand that has taken up a hydrogen. C₆H₆ is benzene.", "series": [{"series": "Selective deposition: Mo(C₆H₆)₂ [bis(benzene)molybdenum] on each surface", "what_changes": "the surface"}, {"series": "Selective deposition: each precursor on amorphous Al₂O₃ with 7.2 OH per nm²", "what_changes": "the precursor"}], "method": {"slab": "The slab was cut from a glass that the learned potential PET-MAD-S 1.6 quenched from the melt, and that r²SCAN+rVV10 relaxed to zero stress. Its lower part is held, and carries three split water molecules. That potential placed the water, and annealed the slab, and r²SCAN+rVV10 then chose among several forms. For this record DFT relaxed all but the 52 held atoms of the slab's 111 (Al₃₆H₁₄O₆₁), in a periodic cell of 10.36 by 10.70 Å at 90° (1.11 nm²) that is 32.5 Å high.", "dft": "Plane-wave PAW DFT, with a cutoff of 540 eV (around which the plane waves fade out), the Γ point alone, Gaussian smearing of 0.01 eV and a dipole correction. Each gas is one molecule in a box, at the same cutoff. Structures were converged on r²SCAN+rVV10's own forces, to 0.03 eV/Å unless a doubt says otherwise, by our optimiser, in which a learned potential only chooses the next point. Each energy is then a single point with a search for lower electronic states, magnetic ones included. The values in HSE06-D3(BJ), optB88-vdW, rev-vdW-DF2 and ωB97M-V are such single points on r²SCAN+rVV10's structures, and not those methods' own minima or saddles. ωB97M-V was run only where r²SCAN+rVV10 gives the slab a gap of over 1.2 eV in all the states concerned.", "search_for_poses": "Poses of the whole molecule were proposed by the learned potential PET-MAD-S 1.6.0 and another learned potential, from 240 starts and by brief heating. DFT relaxed 7 of the lowest. The bound state is the lowest that stayed whole, of those and of the reactions' own starts, and a lower one may exist.", "search_for_reactions": "The sorts of reaction were chosen by rule, from the molecule's groups and the face's sites. Each was searched with the potential PET-MAD (PET-MAD-S 1.6, learned from r²SCAN without spin), with D3(BJ) added, from many docked starts at a few sites of each kind and from the lowest poses, by climbing from half-made bonds and by driving them. A second search with a learned potential proposed further paths. DFT followed the likeliest paths of the likeliest sorts, going by their tops and by how firmly their products are held. A product is its own path's, where one was joined, and a lower one may lie at another site. A saddle has a negative curvature in DFT, and was followed down on both sides. No barrier was searched for between the gas, the bound state and a path's own start. A lower path, or another reaction altogether, may exist.", "warnings": "The optimiser's points go through the program's interface for dynamics, which can warn of a trajectory's energy whenever the search jumps to an unrelated structure. A real change of electronic state at a given structure shows against its single point, and is then listed as a doubt.", "states": "All of these are r²SCAN+rVV10's, unless a key names another method. An atom's number is its place in the cell, and a bonded neighbour is any atom within about 1.3 times the sum of the covalent radii, which at a saddle can be a mere contact. An imaginary wavenumber is from DFT's curvature along a direction that the optimiser's model gave, so its size is a lower limit. A slab's gap and edges are those of the whole thin slab at its k-points, surface states and underside included, so they aren't the material's own. Where a molecule has no bound empty level, its LUMO is a state of its box. The dipole is the whole cell's, and is positive where its positive end is on top. Lists of vibrations hold the other atoms still, and so can give a smaller imaginary one. Positions are those of the molecule and the atoms that hold it, with the vacuum along +z."}, "known_errors": ["This method's transition states missed our check against measurements: r²SCAN+rVV10 put 18 of 19, mostly of small molecules on silicon and metals, lower against the gas than experiments do, and was off by 0.38 eV on average (76% of their mean size, or 3.7 decades in a rate at 250 °C), and rev-vdW-DF2 by 0.30 eV (59%). A second check judged r²SCAN+rVV10's mean errors by pass marks that we fixed beforehand. Its measurements are mostly of small molecules, and its desorptions mostly of weakly bound ones, near 200 K. The 55 free-energy barriers to desorption from metals were 22% off, mostly too high, which passes, but is no better than guessing one value for all (rev-vdW-DF2 was 30% off, mostly too low, and misses). Without Au and Ag r²SCAN+rVV10's error is 32%, which would miss. The 31 on bare oxides and graphite were 18% off, which passes (rev-vdW-DF2 was 29% off, and misses). The 20 prefactors of desorption were 1.5 decades off, mostly too high, which only just passes, but is no better than guessing one value for all. The 16 free-energy barriers to a first reaction on metals were 26% off, mostly too low, which misses (rev-vdW-DF2 was 26% off, mostly too low, and misses). The 14 free-energy barriers to a layer's decomposition on metals were 51% off, mostly too high, which misses, and is no better than guessing one value for all (rev-vdW-DF2 was 50% off, and misses). The worst was four times too high, in a perfect layer that left its fragments no free site, and 3 more layers gave no value. The 10 chances that a precursor reacts at a collision were 4.2 decades off, too high in 8, which misses, and is no better than guessing one value for all (rev-vdW-DF2 was 4.0 decades off, too high in 8, and misses). About half of those references are our estimates from the dose that saturates a face, whereas the calculation is for its best site. The 12 chances that H₂ or CH₄ reacts at a collision with a metal were 1.6 decades off, too high in 12, which passes (rev-vdW-DF2 was 1.0 decades off, too high in 10, and passes). The 43 full layers' densities were 27% off, which misses. On metals the outcome was right for 42 of 43 molecules that react on heating, and 18 of 27 that leave whole, which misses. Another 5 of its slowest cases hadn't ended. No rate was checked for a precursor of Mo, Ru or Hf, on a native oxide, or for any precursor on a layer.", "In r²SCAN+rVV10, 39 bound states moved by 0.02 eV on average (1% of the binding), and by 0.2 eV at most. The tops of 34 fastest reactions moved by 0.11 eV (11% of the barrier): four were lower by 0.1 to 0.5 eV, and three were higher, the worst by 0.8 and 1.2 eV. Once a slower reaction's top fell by 0.5 eV, which made it the fastest. Both searches share their potentials and their rules for sites, so they can miss the same path.", "Outside the rates, energies are electronic ones, extrapolated to no smearing, with no zero-point, thermal or entropy terms and no spin–orbit coupling. They hold for this slab and coverage, and the slab's size wasn't varied for this case.", "The face is one ideal slab, without steps, defects or impurities other than any that its description names, and it carries one such molecule in each cell.", "These are calculated steps on ideal slabs, and no forecast of whether or where a film grows, even where the methods agree. A rule that we built on such steps called 22 of 50 published cases of selective deposition rightly (44%), where always saying “no selectivity” gets 25.", "The Al₂O₃ slab isn't in its lowest form. The values here count from the slab as it was prepared, unless they say otherwise."], "doubts": ["This is one patch of 1.1 nm² of one glass, whose sites differ from each other and from other patches'.", "Some of these results are doubtful; see the notes after them."], "binding": {"value": {"quantity": "adsorption energy, which is negative where it binds. With its sign turned it's the barrier to desorption, if none lies in the way of adsorption", "eV": {"r²SCAN+rVV10": -0.92, "HSE06-D3(BJ)": -1.03, "optB88-vdW": -1.04, "rev-vdW-DF2": -0.8, "ωB97M-V": -1.0}, "agreement": "The slab's 5 methods with dispersion agree on the sign, and span 0.24 eV, or 26% of r²SCAN+rVV10's value."}, "relaxed_poses_above_the_lowest_in_r²SCAN+rVV10_eV": "0.00, 0.03, 0.03, 0.05, 0.71, 0.71, 0.99. These are the relaxations' own energies, before any search for a lower magnetic state.", "held_by": "no bond or hydrogen bond, going by distances", "shortest_distances_Å": {"its Mo to the face's H": 2.88}, "states": {"the surface alone": {"bonded_neighbours_Å": {"H101": "O100 0.96"}, "bader_charges_e": {"Al84": 2.58, "H101": 0.61}, "gap_eV": {"r²SCAN+rVV10": 4.59, "HSE06-D3(BJ)": 5.68}, "band_edges_from_the_vacuum_eV": {"r²SCAN+rVV10": {"highest_filled": -6.72, "lowest_empty": -2.14}, "HSE06-D3(BJ)": {"highest_filled": -7.6, "lowest_empty": -1.92}}, "dipole_e_Å": -0.24}, "the free molecule": {"bonded_neighbours_Å": {"Mo112": "12 C at 2.28 to 2.28", "H133": "C127 1.08"}, "bader_charges_e": {"Mo112": 1.01, "H133": 0.03}, "homo_lumo_gap_eV": {"r²SCAN+rVV10": 1.88, "HSE06-D3(BJ)": 2.77}}, "the bound molecule": {"bonded_neighbours_Å": {"Al84": "O103 1.74, O77 1.77, O87 1.80, O100 1.82", "H101": "O100 0.98", "Mo112": "12 C at 2.26 to 2.30", "H133": "C127 1.09"}, "bader_charges_e": {"Al84": 2.58, "H101": 0.61, "Mo112": 0.99, "H133": 0.03, "sum over the atoms from the gas": 0.03}, "gap_eV": {"r²SCAN+rVV10": 1.33, "HSE06-D3(BJ)": 2.11}, "dipole_e_Å": -0.06}}, "vibrations": {"method": "r²SCAN+rVV10, harmonic, with imaginary wavenumbers written as negative", "moving_atoms": "C12H12Mo", "zero_point_energy_less_the_reactants_eV": 0.04, "wavenumbers_per_cm": [3225, 3169, 3168, 3165, 3164, 3159, 3157, 3151, 3150, 3141, 3130, 3125, 1532, 1529, 1480, 1478, 1459, 1457, 1455, 1453, 1415, 1399, 1350, 1348, 1165, 1158, 1156, 1155, 1138, 1135, 1028, 1021, 1019, 1015, 1010, 1007, 983, 981, 951, 940, 932, 924, 887, 886, 869, 861, 844, 840, 804, 800, 642, 636, 636, 634, 606, 603, 466, 464, 431, 430, 373, 356, 353, 348, 346, 282, 132, 125, 73, 65, 50, 47, 35, 26, 21]}, "positions_Å": "O77 9.39 0.94 14.93; Al84 8.12 -0.05 15.66; O87 6.69 -0.71 14.79; O100 7.61 1.53 16.42; H101 6.99 1.68 17.15; O103 8.61 -1.32 16.74; Mo112 5.15 1.79 19.37; C113 4.78 3.15 17.55; C114 5.80 3.74 18.34; C115 5.57 4.01 19.71; C116 4.31 3.69 20.28; C117 3.30 3.10 19.49; C118 3.53 2.82 18.12; H119 4.96 2.94 16.50; H120 6.76 3.98 17.89; H121 6.35 4.45 20.31; H122 4.14 3.88 21.33; H123 2.34 2.84 19.93; H124 2.75 2.38 17.51; C125 4.38 0.00 20.53; C126 4.62 -0.43 19.20; C127 5.91 -0.25 18.63; C128 6.94 0.36 19.38; C129 6.70 0.80 20.71; C130 5.41 0.61 21.28; H131 3.39 -0.12 20.96; H132 3.84 -0.90 18.61; H133 6.10 -0.63 17.63; H134 7.93 0.53 18.95; H135 7.48 1.27 21.28; H136 5.21 0.96 22.29"}, "reactions": [{"sort": "loss of its C₆H₆ to the gas", "equation": "Mo(C₆H₆)₂ → Mo(C₆H₆)* + C₆H₆", "outcome": "DFT joined no sound path from the reactants to the product. A further search near the proposed top found a saddle.", "doubts": ["Some of these results are doubtful; see the notes after them."], "values": [{"quantity": "barrier, from the bound molecule to the highest saddle", "eV": {"HSE06-D3(BJ)": 1.85, "optB88-vdW": 1.66, "rev-vdW-DF2": 1.87}}, {"quantity": "energy of the highest saddle, from the reactants apart", "eV": {"HSE06-D3(BJ)": 0.81, "optB88-vdW": 0.62, "rev-vdW-DF2": 1.07}}, {"quantity": "reaction energy with the by-product in the gas, from the reactants apart"}], "states": [{"state": "the saddle", "lengths_Å": {"Mo112–O85": 2.78, "Mo112–C125": 3.37, "Mo112–C126": 4.2, "Mo112–C127": 5.02, "Mo112–C128": 5.15, "Mo112–C129": 4.5, "Mo112–C130": 3.54}, "imaginary_wavenumber_per_cm": 82, "bonded_neighbours_Å": {"O85": "H111 1.05, Al83 1.89, Al73 1.94", "Mo112": "H111 2.06, O109 2.15, C113 2.19, C114 2.19, C118 2.21, C115 2.23, C116 2.24, C117 2.24", "C125": "H131 1.08, C130 1.39, C126 1.40", "C126": "H132 1.08, C127 1.39, C125 1.40", "C127": "H133 1.08, C126 1.39, C128 1.39", "C128": "H134 1.09, C129 1.39, C127 1.39", "C129": "H135 1.08, C130 1.39, C128 1.39", "C130": "H136 1.08, C129 1.39, C125 1.39"}, "bader_charges_e": {"O85": -1.5, "Mo112": 0.95, "C125": -0.04, "C126": -0.05, "C127": -0.01, "C128": -0.04, "C129": -0.01, "C130": -0.03}, "gap_eV": {"r²SCAN+rVV10": 1.02, "HSE06-D3(BJ)": 1.66}, "dipole_e_Å": -0.3}, {"state": "the surface after the step", "is": "a minimum", "lengths_Å": {"Mo112–O90": 2.25}, "bonded_neighbours_Å": {"Mo112": "C127 2.20, C128 2.21, C125 2.21, C130 2.22, C129 2.24, C126 2.25, O106 2.22, O90 2.25"}, "bader_charges_e": {"O90": -1.67, "Mo112": 0.86}, "gap_eV": {"r²SCAN+rVV10": 0.94, "HSE06-D3(BJ)": 1.69}, "band_edges_from_the_vacuum_eV": {"r²SCAN+rVV10": {"highest_filled": -3.38, "lowest_empty": -2.44}, "HSE06-D3(BJ)": {"highest_filled": -3.91, "lowest_empty": -2.22}}, "dipole_e_Å": -0.42, "other_bonds_since_the_reactants": "O69–H108 and O106–Mo112 formed, and O79–H108 parted"}], "vibrations_at_its_top": {"method": "r²SCAN+rVV10, harmonic, with imaginary wavenumbers written as negative", "moving_atoms": "C12H14MoO2", "zero_point_energy_less_the_reactants_eV": -0.04, "wavenumbers_per_cm": [3765, 3186, 3180, 3178, 3173, 3162, 3150, 3148, 3144, 3135, 3130, 3119, 3112, 2149, 1618, 1614, 1504, 1502, 1500, 1497, 1450, 1445, 1440, 1374, 1361, 1338, 1196, 1188, 1170, 1168, 1153, 1141, 1133, 1057, 1056, 1032, 1020, 1014, 1006, 1004, 1000, 990, 982, 974, 925, 888, 880, 867, 865, 863, 856, 845, 822, 802, 729, 691, 632, 621, 617, 617, 566, 560, 519, 441, 432, 426, 421, 417, 410, 406, 390, 375, 367, 269, 158, 119, 109, 80, 78, 71, 70, 64, 53, 40, 37, 25, -94]}, "positions_Å": {"the saddle": "Al73 2.85 8.32 14.91; Al83 5.17 10.90 14.11; O85 3.64 10.10 14.87; H111 3.33 10.66 15.71; Mo112 3.94 10.23 17.63; C113 2.93 10.78 19.50; C114 2.26 11.41 18.41; C115 2.99 12.25 17.54; C116 4.39 12.42 17.71; C117 5.07 11.79 18.78; C118 4.32 10.98 19.68; H119 2.39 10.11 20.16; H120 1.20 11.26 18.24; H121 2.49 12.74 16.71; H122 4.93 13.02 16.97; H123 6.14 11.92 18.93; H124 4.84 10.43 20.45; C125 4.60 7.44 19.39; C126 4.10 6.23 18.89; C127 4.94 5.35 18.22; C128 6.29 5.66 18.06; C129 6.78 6.87 18.55; C130 5.94 7.76 19.20; H131 3.95 8.11 19.93; H132 3.06 5.96 19.06; H133 4.55 4.41 17.85; H134 6.96 4.94 17.61; H135 7.84 7.10 18.43; H136 6.33 8.70 19.58", "the surface after the step": "Al73 2.86 8.33 14.92; Al83 5.29 10.92 14.05; O85 3.89 9.99 14.91; H111 3.91 10.03 15.88; Mo112 8.11 15.04 17.67; C125 7.51 16.86 18.76; C126 6.39 16.46 17.97; C127 5.94 15.11 18.04; C128 6.53 14.20 18.96; C129 7.58 14.65 19.81; C130 8.10 15.96 19.69; H131 7.91 17.86 18.64; H132 5.88 17.19 17.35; H133 5.15 14.77 17.38; H134 6.16 13.19 19.05; H135 8.09 13.94 20.45; H136 8.95 16.27 20.29"}, "notes_on_the_results": {"doubts": ["Its saddle is that of one stage of the reaction, and wasn't joined to the reactants and the product, so a higher one may lie on the way.", "By the surface after the step, O79–H108 parted too. The energies include that.", "The relaxation of the arriving gas ran out of steps, with a largest force of 0.04 eV/Å."]}}], "other_sorts_that_were_searched": [{"sort": "addition of the face's O–H to its C₆H₆ ligand and its Mo", "equation": "O–H* + Mo(C₆H₆)₂ → O–Mo(C₆H₆)(C₆H₆·H)*", "outcome": "In DFT its product fell back, with no barrier."}], "rates": {"about": "Rates are by transition-state theory, from each named method's energies on r²SCAN+rVV10's structures, with a value for each temperature. The spread is the range of the methods' logarithms. rev-vdW-DF2 and optB88-vdW are close kin, so their agreement shows little. Gases are ideal, with their translation, rigid rotation, symmetry number and spin. Calculated vibrations are r²SCAN+rVV10's harmonic ones, of the whole molecule and of the surface's light atoms that it engages. A small imaginary one counts as real, and any under 50 cm⁻¹ is raised to that. Every site is taken to cover 0.2 nm², to match the calculated one, to ignore its neighbours and to trap each molecule that strikes it while it's empty. Desorption follows from that by detailed balance. “At once” marks a constant over kT/h, about 10¹³ s⁻¹, where this theory fails and no spread is given. A reaction's rate is how fast an unreacted site is converted for good, if that were its only reaction. A product can fall back until its by-product leaves, or until a further step uses it up, which is assumed to take a second. Only the time that a site spends unreacted is counted, so a rate can exceed that step's. The rate includes the wait for a molecule, so it can't exceed the collisions, and methods that all reach that limit may still differ on the barrier. Tunnelling, other conformers and a weakly bound molecule's free gliding are left out, so the spread isn't the whole error. These are single steps on an ideal face, and not rates of growth.", "celsius": [150, 250, 350, 450], "gas_pressure_Pa": 10, "log10_collisions_with_a_site_per_second": [4.2, 4.2, 4.1, 4.1], "the_whole_molecule": {"vibrations": "calculated", "entropy_of_adsorption_J_per_mol_K_at_250_C_and_1_bar": -163, "desorption": {"log10_prefactor_per_second_at_250_C": 16.5, "arrhenius_activation_energy_eV_at_250_C": {"r²SCAN+rVV10": 0.79, "rev-vdW-DF2": 0.68, "optB88-vdW": 0.92, "HSE06-D3(BJ)": 0.91, "ωB97M-V": 0.88}, "log10_rate_constant_per_second": {"r²SCAN+rVV10": [7.0, 8.8, 10.0, 10.9], "rev-vdW-DF2": [8.4, 9.9, 11.0, 11.7], "optB88-vdW": [5.5, 7.6, 9.0, 10.0], "HSE06-D3(BJ)": [5.6, 7.7, 9.1, 10.1], "ωB97M-V": [6.0, 8.0, 9.4, 10.3], "spread": [2.9, 2.3, 2.0, 1.7]}}, "log10_share_of_sites_taken_if_it_did_not_react": {"r²SCAN+rVV10": [-2.8, -4.6, -5.9, -6.8], "rev-vdW-DF2": [-4.1, -5.8, -6.8, -7.6], "optB88-vdW": [-1.3, -3.5, -4.9, -5.9], "HSE06-D3(BJ)": [-1.4, -3.5, -5.0, -6.0], "ωB97M-V": [-1.8, -3.9, -5.2, -6.2], "spread": [2.8, 2.3, 1.9, 1.7]}}, "reactions": [{"equation": "Mo(C₆H₆)₂ → Mo(C₆H₆)* + C₆H₆", "vibrations": "calculated", "over_its_transition_state_from_the_bound_molecule": {"log10_prefactor_per_second_at_250_C": 13.5, "arrhenius_activation_energy_eV_at_250_C": {"r²SCAN+rVV10": 1.76, "rev-vdW-DF2": 1.81, "optB88-vdW": 1.6, "HSE06-D3(BJ)": 1.78}, "log10_rate_constant_per_second": {"rev-vdW-DF2": [-8.0, -3.9, -1.1, 0.9], "optB88-vdW": [-1.9, 0.5, 2.3], "HSE06-D3(BJ)": [-7.7, -3.7, -0.9, 1.1]}}, "log10_chance_that_a_colliding_molecule_reacts_before_it_leaves": {"rev-vdW-DF2": [-16.4, -13.8, -12.1], "optB88-vdW": [-11.1, -9.6, -8.5, -7.7], "HSE06-D3(BJ)": [-13.3, -11.4, -10.0, -9.0]}, "log10_rate_per_site_per_second": {"rev-vdW-DF2": [-12.2, -7.9], "optB88-vdW": [-6.9, -5.4, -4.4, -3.6], "HSE06-D3(BJ)": [-9.1, -7.2, -5.9, -4.9]}}]}, "notes_on_the_results": {"doubts": ["The relaxation of the free molecule ran out of steps, with a largest force of 0.04 eV/Å."]}, "run_times": ["placing of the adsorbate's starts, by geometry alone: 5 s on 4 vCPUs (AMD EPYC).", "relaxations with a learned potential, and not DFT, 2 runs (136 atoms): 2 to 43 s each on one shared H100.", "anneals by molecular dynamics, and relaxations with a learned potential, and not DFT, 2 runs (124 to 136 atoms): 24 to 58 s each on one shared H100.", "search for poses with the learned potential PET-MAD-S 1.6.0 and D3 (136 atoms): 2,081 s on 16 vCPUs (AMD EPYC).", "r²SCAN+rVV10 relaxation, with the learned potential PET-MAD choosing the steps, 12 runs (111 to 136 atoms): 35 to 420 s each on 16 vCPUs (AMD EPYC).", "r²SCAN+rVV10 single point, with a search for lower electronic states, 14 runs (111 to 136 atoms): 38 to 137 s each on 16 vCPUs (AMD EPYC, Intel Xeon).", "r²SCAN+rVV10 relaxation of a molecule in the DFT code, with the learned potential PET-MAD choosing the steps, 3 runs (12 to 25 atoms): 34 to 354 s each on 8 vCPUs (AMD EPYC).", "r²SCAN+rVV10 single point of a molecule in the DFT code, with a search for lower electronic states, 2 runs (12 to 25 atoms): 54 to 70 s each on 8 vCPUs (AMD EPYC).", "search for the step's paths with the learned potential PET-MAD and D3(BJ), 2 runs (136 atoms): 8,527 to 13,559 s each on 16 vCPUs (AMD EPYC).", "first guesses at the step's saddles with the learned potential PET-MAD and D3(BJ), 2 runs (136 atoms): 754 to 814 s each on 16 vCPUs (AMD EPYC).", "searches for saddles and their ends with a learned potential, and not DFT, 6 runs (136 atoms): 16 to 624 s each on one shared H100.", "turning groups about their bonds, with no energies, 2 runs: 2 to 3 s each on 4 vCPUs (Intel Xeon).", "checks of the proposed structures with the learned potential PET-MAD and D3(BJ), 2 runs (136 atoms): 737 to 3,496 s each on 8 vCPUs (AMD EPYC).", "r²SCAN+rVV10 search for saddles and their ends in the DFT code, with the learned potential PET-MAD choosing the steps, 2 runs (136 atoms): 9,455 to 10,890 s each on 16 vCPUs (AMD EPYC).", "search for the lowest product with the learned potential PET-MAD and D3(BJ) (136 atoms): 565 s on 16 vCPUs (Intel Xeon).", "r²SCAN+rVV10 search near a path's top in the DFT code, with the learned potential PET-MAD choosing the steps (136 atoms): 1,139 s on 16 vCPUs (AMD EPYC).", "rev-vdW-DF2 single point, with a search for lower electronic states, 4 runs (111 to 136 atoms): 29 to 80 s each on 16 vCPUs (AMD EPYC).", "optB88-vdW single point, with a search for lower electronic states, 4 runs (111 to 136 atoms): 45 to 76 s each on 16 vCPUs (AMD EPYC, Intel Xeon).", "HSE06-D3(BJ) single point, with a search for lower electronic states, 4 runs (111 to 136 atoms): 12 to 15 s each on one H200.", "rev-vdW-DF2 single point of a molecule in the DFT code, with a search for lower electronic states, 2 runs (12 to 25 atoms): 22 to 34 s each on 8 vCPUs (AMD EPYC, Intel Xeon).", "optB88-vdW single point of a molecule in the DFT code, with a search for lower electronic states, 2 runs (12 to 25 atoms): 22 to 50 s each on 8 vCPUs (AMD EPYC).", "HSE06-D3(BJ) single point of a molecule in the DFT code, with a search for lower electronic states (25 atoms): 10 s on one H200.", "HSE06-D3(BJ) single point of a molecule in the DFT code, with a search for lower electronic states (12 atoms): 33 s on 8 vCPUs (AMD EPYC).", "r²SCAN+rVV10 search for saddles and their ends in the DFT code, with the learned potential PET-MAD choosing the steps, 2 runs (136 atoms): 531 to 792 s each on one H200.", "r²SCAN+rVV10 force constants by finite differences in the DFT code, 9 runs (111 to 136 atoms): 312 to 955 s each on 16 vCPUs (AMD EPYC, Intel Xeon).", "r²SCAN+rVV10 force constants by finite differences in the DFT code, 2 runs (12 to 25 atoms): 377 to 1,203 s each on 8 vCPUs (AMD EPYC, Intel Xeon).", "ωB97M-V single point, with a search for lower electronic states, 2 runs (111 to 136 atoms): 24 to 27 s each on one H200.", "ωB97M-V single point of a molecule in the DFT code, with a search for lower electronic states (25 atoms): 18 s on one H200."]}